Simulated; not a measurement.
{"formula": "BaAg5In2", "space_group": "Immm", "property": "orbital make-up of the electronic states", "method": {"name": "r²SCAN, with Löwdin's projections of the states", "program": "our DFT code", "known_error": "In our tests on 61 crystals, our DFT code and VASP agreed within 0.05 eV on a centre and 1 point on a share nine times in ten, but another choice of orbitals often changes a share by 10 to 60% of itself, and typically moves a centre by 0.1 eV, or by 0.3 for an early metal's d and 0.7 for a metal's p."}, "notes": ["Our DFT code projects the states on free atoms' orbitals, made orthogonal by Löwdin's method, and our own script averages over energy, so counts and shares are approximate.", "A shell's centre is the mean energy of the middle 80% of its filled states, over all its element's atoms, and its marks are the means around their 10% and 90% points. Its count includes its share of the bonds, so a formally empty shell has one too.", "Energies are from the Fermi level, and states are counted down to −12 eV, or −17 for Ba 5p, In 5s and In 5p. A shell may have gaps between its marks, so its centre is a mean and needn't be a level. Weight in a distant band can pull a mark far out, and the centre too.", "Densities of states are of both spins, and are converged to about 5%, except beside narrow peaks and in dips. Those at the Fermi level are averaged over about 0.1 eV, so beside a steep edge they take in its tail.", "The rest of the states lies in shells that aren't named, such as most elements' outer s, or in no orbital, as between the atoms. Most metals' empty p shells aren't projected on, so their neighbours' counts and shares take in part of that weight.", "The empty d shell of Ba is projected on for the shares, and not for the counts.", "The d shell of Ba is wide enough to take in part of the neighbours' states, so its weight at the Fermi level can be too high.", "These states are calculated without spin–orbit coupling, which would split Ba 5p and In 5p."], "structure": {"cell": {"a": 4.434, "b": 7.584, "c": 11.34}, "sites": [["Ba", "2a", 0, 0, 0], ["Ag", "2d", 0.5, 0, 0.5], ["Ag", "8l", 0, 0.1825, 0.372], ["In", "4j", 0.5, 0, 0.2525]], "relaxed_in": "r²SCAN", "starting_structure": "a calculated one from the Alexandria database"}, "values": {"filled_shells": {"Ba 5p": {"electrons_per_atom": 6.0, "centre_eV": -13.79, "lower_mark_eV": -13.9, "upper_mark_eV": -13.6}, "Ag 4d": {"electrons_per_atom": 9.8, "centre_eV": -4.82, "lower_mark_eV": -5.8, "upper_mark_eV": -3.9}, "In 5s": {"electrons_per_atom": 1.5, "centre_eV": -5.44, "lower_mark_eV": -7.4, "upper_mark_eV": -1.5}, "In 5p": {"electrons_per_atom": 2.6, "centre_eV": -2.23, "lower_mark_eV": -5.7, "upper_mark_eV": -0.3}}, "states_at_the_fermi_level_per_eV_per_atom": 0.42, "mean_states_per_eV_per_atom_in_ranges_from_the_fermi_level": {"−1.5 to 0 eV": 0.41, "−0.3 to 0 eV": 0.42, "0 to 0.3 eV": 0.4, "0 to 1.5 eV": 0.39}, "shares_at_the_fermi_level_percent": {"In 5p": 44, "Ba 5d": 21, "Ag 4d": 7, "In 5s": 4, "the rest": 24}, "states_at_the_fermi_level_per_eV_per_atom_of_its_element": {"Ba 5d": 0.71, "Ag 4d": 0.046, "In 5s": 0.074, "In 5p": 0.74}}, "ground_state": {"method": "r²SCAN", "program": "our DFT code", "energy_above_hull_meV_per_atom": 89, "magnetic_order": "none"}, "notes_on_the_results": {"notes": ["Within 1.5 eV of the Fermi level the density of states, per eV and atom and averaged over about 0.1 eV, is highest (0.46) at +0.90 eV. Within 1.5 eV of the Fermi level it is lowest (0.30) at +1.40 eV."]}, "run_times": {"this_property": ["Our DFT code, r²SCAN single point with density of states, 2 runs (8 atoms, 9×9×9 k-mesh, 17×17×17 k-mesh for the density of states): 34 s to 1.7 min each on 16 vCPUs.", "Of these, the runs added for the analysis of the shells (methods run: r²SCAN) used 27 vCPU-minutes.", "Of these, the runs added for the analysis of the Fermi level (methods run: r²SCAN) used 9.1 vCPU-minutes.", "A calculation may also rest on runs that weren't added for it."]}}